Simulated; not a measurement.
{"formula": "Rb2NaAl6F21", "space_group": "C2", "property": "point defect", "of": {"defect": "Mg on Na's site"}, "method": {"name": "r²SCAN supercell at one k-point, searched from several starting structures in PBEsol, corrected for its size, and set against HSE06's band edges", "program": "VASP 6.6.1, with our DFT code for the band edges and the permittivity, and pydefect 0.10.1 for the correction"}, "notes": ["The remaining notes are on the crystal's structure and ground state.", "The gap of a halide in r²SCAN is typically 25 to 35% too narrow, by our tests."], "caution": "Some of these results are doubtful; see the notes after them.", "structure": {"cell": {"a": 12.044, "b": 6.976, "c": 10.148, "beta": 113.19}, "sites": [["Rb", "4c", 0.1369, 0, 0.9066], ["Na", "2a", 0, 0.4787, 0], ["Al", "4c", 0.0635, 0.4653, 0.6909], ["Al", "4c", 0.1867, 0.7162, 0.3069], ["Al", "4c", 0.1867, 0.2156, 0.3099], ["F", "2b", 0, 0.5127, 0.5], ["F", "4c", 0.0347, 0.6492, 0.2863], ["F", "4c", 0.0525, 0.2841, 0.3395], ["F", "4c", 0.1076, 0.224, 0.1252], ["F", "4c", 0.1231, 0.4226, 0.8757], ["F", "4c", 0.1454, 0.9649, 0.3118], ["F", "4c", 0.1401, 0.7172, 0.12], ["F", "4c", 0.1603, 0.2835, 0.6642], ["F", "4c", 0.1754, 0.6498, 0.7119], ["F", "4c", 0.2305, 0.7047, 0.4989], ["F", "4c", 0.2308, 0.4658, 0.3133]], "relaxed_in": "r²SCAN", "starting_structure": "a calculated one from the Open Quantum Materials Database"}, "values": {"host_band_gap_eV": 9.56, "stable_charges": [1, 0], "further_charges_may_be_stable": true, "transition_levels": [{"charges": "+1/0", "above_valence_band_eV": null, "below_conduction_band_eV": null}], "formation_energy_with_fermi_level_at_valence_band_top_eV": {"+1": -6.79, "0": null}, "formation_energy_with_fermi_level_in_mid_gap_eV": -2.01, "growth_for_these_energies": {"favours_the_defect": "most", "chemical_potentials_from_elements_at_0_K_eV": {"Mg": -1.37, "Na": -1.3}, "in_equilibrium_with": ["elemental Al", "solid AlF₃ from the Materials Project", "solid Rb₂NaAl₃F₁₂ from the Materials Project", "solid RbAlF₄ from the Materials Project", "solid RbMgAlF₆ from the Materials Project"]}, "unpaired_electrons": {"+1": 0, "0": 1}}, "ground_state": {"method": "r²SCAN", "program": "our DFT code", "energy_above_hull_meV_per_atom": 1, "magnetic_order": "none"}, "notes_on_the_results": {"notes": ["By its imaginary polar vibration the perfect crystal would distort at 0 K, and these numbers are for the undistorted form.", "Charges from +1 to −1 were calculated, in a supercell of 90 atoms whose images lie 10.1 Å apart. There, at one mean-value k-point, away from Γ, VASP relaxed eleven defect structures with PBEsol, and then, with r²SCAN, the best at each charge that the defect held. A relaxation stops, often at its first step in the second functional, once it is predicted to gain under 4 meV more in the first or 8 meV in the second, and that gain is counted. One that runs out of steps may have up to 50 meV left. The size correction (after Kumagai and Oba) uses a static permittivity taken as 4.8 to 11.7 by axis. In our DFT code's perturbation theory with r²SCAN a polar vibration is imaginary, at 25i cm⁻¹, so the crystal has no static permittivity of its own, and that vibration is taken as real and very soft.", "Aligned by the mean electrostatic potential, HSE06's valence-band top lies 1.14 eV below r²SCAN's, and its conduction-band bottom 0.19 eV above r²SCAN's, whose gap is 8.24 eV with the supercell's settings. Unless it is said below, a deep level stays put while those edges move, so its depth changes by that edge's shift.", "It isn't known whether the defect can turn negative.", "At a charge of +1, it has 6 F at 2.02 to 2.07 Å, where Na had 6 F at 2.27 to 2.34 Å. At a charge of 0 the defect has the localised electron. 43% of its orbital is on one Mg, with 16% in all on two F nearby. The Mg's 6 bonds to F, of 2.02 to 2.07 Å, lengthen by between 0.02 and 0.65 Å.", "These energies put the crystal 1 meV per atom above its competing phases of other formulas, which is within the functional's error, so it is taken as level with them, which narrows the chemical potentials' range or fixes them.", "The following capture's numbers are only for information, and aren't settled, since the energy of one of its two charges isn't. At a charge of 0 the defect can capture a hole from the valence-band top, which frees 8.55 eV. The atoms then move, by 6.0 amu^½ Å in mass-weighted distance, and give 2.39 eV to phonons, so the emission peaks at 6.16 eV. Of that relaxation, 0.70 eV is the correction for the cell's size, mostly for the ions' polarisation beyond it. The motion and its forces are only those within the cell. By the forces that set off that motion, the phonons' mean energy is 41 meV, and so the Huang–Rhys factor is 59. That makes the band 0.73 eV wide at half its height in the cold, and 0.91 eV at 300 K. The two states' parabolas cross 4.0 eV up, which is the classical barrier to capture without light. Any error in HSE06's gap passes into these energies.", "At a charge of −1 the extra electrons spread widely from each of the search's usual starting structures that settled in PBEsol, whose conduction band lies too low. So four distorted starting structures were relaxed again at a k-point where that band lies 0.80 eV higher. The lowest structure that kept those electrons localised was relaxed in r²SCAN at the usual k-point, and kept them there too.", "At a charge of 0 the electron is loosely trapped. In our tests such ones came out up to 1.1 eV deeper than in HSE06, so that charge's energy and levels aren't settled.", "These numbers aren't settled, and are only for information. With the Fermi level at the valence-band top, the formation energy came out at 1.76 eV at a charge of 0. A localised carrier's energy is from an orbital of the distorted cell without it, and moves with its band edge from r²SCAN to HSE06. Counted from the valence-band top, the runs put the level (+1/0) at 8.55 eV.", "With the Fermi level at the valence-band top, the formation energy is 12.51 eV at a charge of −1. By these runs that charge is never stable, and in a larger cell the defect may not keep it.", "F₂ is taken as no richer than at 1000 K and 1 bar, and all else is at 0 K. With the Fermi level less than 6.79 eV above the valence-band top its energy is below zero, so it would form until it had pushed the Fermi level back.", "Only the nearest neighbours are listed, so longer bonds may be left out. HSE06 often makes so wide a gap too narrow, by a few tenths of an eV or, in the widest, by over 2 eV, so levels may lie further from one edge or both than is given, and one just inside the true gap may be missed. The edges' error also passes into the formation energies of charged states, and of those with a shallow or localised carrier."], "on_the_method": {"known_error": "Twenty donors' levels were 0.15 eV from measured ones on average, but the seven deeper than 0.1 eV were 0.4 off and the worst 1.4; formation energies were 0.5 eV off for Schottky and Frenkel pairs, nearly all in halides, and a like calculation of neutral oxygen vacancies was 0.8 eV off."}}, "run_times": {"this_property": ["Our DFT code, r²SCAN single point (30 atoms, 24 k-points): 16 s on 4 vCPUs (Intel Xeon).", "Our DFT code, HSE06 single point with band energies (30 atoms, 15 k-points, bands at 1 k-point): 95 s on 16 vCPUs (Intel Xeon).", "Our DFT code, r²SCAN single point with band energies (30 atoms, 63 k-points, bands at 4 k-points): 8 s on 16 vCPUs (AMD EPYC).", "Our DFT code, r²SCAN DFPT Γ-point phonons, permittivity and Born charges with their ground state (30 atoms, 24 k-points, further k-points of its own for the field's response): 1.7 min on 16 vCPUs (Intel Xeon).", "pydefect, finite-size charge corrections, 18 runs: 2 to 5 s each on 4 vCPUs, summing to 45 s.", "Its runs, timed or not, include those on the perfect crystal, and any on an element, but not those behind its hull of competing phases."]}}